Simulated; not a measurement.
{"formula": "Ba2ZnGe2O7", "space_group": "P-42_1m", "property": "large polarons", "method": {"name": "r²SCAN, by Fröhlich's model and Feynman's solution of it, from the band masses, the Born charges and the vibrations at Γ", "program": "dft", "known_error": "In our tests on six simple semiconductors and halides, the electrons' coupling lay within 20% of the value that follows from measurements in five (listed by Devreese, arXiv:cond-mat/0004497) and was half of it in CuCl (whose measured phonon we took from memory), and holes, edges of d or f bands and compounds of Pb, Bi or Po weren't tested."}, "notes": ["Masses are in electron masses, at the polar phonons' energy from each band edge, and α is the Fröhlich coupling. The model leaves out short-range forces, which can trap a carrier whatever its α.", "The remaining notes are on the crystal's structure and ground state.", "The gap in r²SCAN is typically 20 to 30% too narrow, by our tests."], "values": {"electron_frohlich_coupling": 2.29, "electron_polaron_binding_meV": 113, "electron_polaron_mass_m_e": 0.62, "hole_frohlich_coupling": 6.83, "hole_polaron_binding_meV": null, "hole_polaron_mass_m_e": null, "mean_longitudinal_polar_phonon_meV": 48}, "structure": {"cell": {"a": 8.364, "c": 5.575}, "sites": [["Ba", "4e", 0.1652, 0.6652, 0.4923], ["Zn", "2a", 0, 0, 0], ["Ge", "4e", 0.3587, 0.8587, 0.0387], ["O", "2c", 0, 0.5, 0.842], ["O", "4e", 0.3614, 0.8614, 0.7295], ["O", "8f", 0.0798, 0.183, 0.8134]], "relaxed_in": "r²SCAN", "starting_structure": "a calculated one from the Materials Project"}, "ground_state": {"method": "r²SCAN", "program": "dft", "energy_above_hull_meV_per_atom": 0, "magnetic_order": "none"}, "notes_on_the_results": {"notes": ["ε∞ is 3.14 and ε₀ is 8.96, and 1/ε∞ − 1/ε₀, as a mean over directions, is 0.207. The longitudinal polar modes that screen most lie between 22 and 100 meV. One mean stands for them only roughly.", "Electrons, at Γ: the conductivity mass is 0.39, and α uses ⟨√m⟩² = 0.39. Summed over the polar modes, α is 2.29, and with a mean phonon of 48 meV the length √(ħ/2mω) is 14.2 Å. The polaron is bound by 113 meV, and its mass is 0.62.", "Holes, at Z: the conductivity mass is 3.4, and α uses ⟨√m⟩² = 3.5. Summed over the polar modes, α is 6.83, and with a mean phonon of 48 meV the length √(ħ/2mω) is 4.8 Å. The polaron is bound by 378 meV, and its mass is 54. The polaron's binding and mass count as no value, since so strongly coupled a carrier may well trap itself and hop, which a large polaron's model doesn't describe."]}, "run_times": {"this_property": ["r²SCAN DFPT Γ-point phonons, permittivity and Born charges with their ground state (24 atoms, 24 k-points, 96-point k-mesh for the field's response in a reduced basis): 4.8 min on 16 vCPUs (AMD EPYC).", "r²SCAN single point with band energies, 2 runs (24 atoms, 24 k-points, bands at 49 k-points): 17 to 19 s each on 16 vCPUs (AMD EPYC).", "Together these used 87 vCPU-minutes."]}}